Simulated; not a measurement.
{"property": "binding of a point defect to a dislocation", "host": "BN", "host_structure": "zinc-blende", "dislocation": "perfect screw dislocation", "burgers_vector": "1/2⟨110⟩, 2.55 Å long", "line": "⟨110⟩", "form": "another bonding, which relaxed from the start 'shuffle set, in the middle of a six-membered ring' (rings as seen along the line)", "defect": "Na in place of B", "series": ["Substitutes for B, and its vacancy, at the perfect screw dislocation (glide set) in c-BN, by defect", "Na in place of B at the dislocations of c-BN, by dislocation"], "definition": "The defect's energy in the perfect crystal less that at its best place found at the core, each over the same cell without it, so that a positive value means attraction. The defect is defined by the atoms added and removed, and may take any shape. The main value has the Fermi level at the middle of each method's own gap, and on each side the charge that HSE06 makes stable there, among those found. The cores' own bands keep their filling.", "cell": "A periodic cell of 576 atoms, 10.2 Å long along the line, has two straight dislocations of opposite sign. Each lies 13 Å from the nearest other, and the cell was strained to cancel its mean stress, except along the line. They were begun undissociated, and the cell is too small for widely split partials. One dislocation takes the defect.", "method": "Plane-wave PAW DFT in our DFT code, at 0 K, with no vibrations or spin–orbit coupling. Every run has a cutoff of 330 eV (the middle of its fade, and below the program's default for many elements) and Gaussian smearing of 0.01 eV. r²SCAN relaxed the structures, at its own lattice. The values in HSE06 and a dielectric-dependent r²SCAN hybrid (22.4% exact exchange, which is 1/ε∞ in r²SCAN) are single points on those. Each supercell's energy follows our DFT code's search for lower electronic states, magnetic ones included. The reference is a perfect supercell of 576 atoms with the same length along the line. Forces are under 0.02 eV/Å, at the k-point (¼, ¼, ¼). Charged cells have Kumagai and Oba's correction, with r²SCAN's static permittivity (a mean of 6.9), and the two cells are aligned by the potential at the atoms farthest from the cores. A charge counts only where our own test finds its carriers bound to the defect, and not spread through the cell or along a core. A carrier that only a hybrid's own relaxation would trap is missed.", "search": "At the core the learned potential PET-MAD made 53 relaxations, from unlike sites and from random leaps. At each charge of the main search another learned potential relaxed 29 starts. DFT relaxed 20 structures: the lowest of those and some sites picked for their strain or bonding, and at other charges its own lowest and some with a bond opened. The perfect crystal was searched likewise, with 4 in DFT.", "known_errors": "This kind of calculation missed its small check against measurements. In Si, r²SCAN binds neutral O 44% and neutral B 90% more strongly than measured, and neutral Au 53% more weakly, though measurements average over sites. A weaker check of sites, mostly against images of nitride alloys, passed with 9 of 10: in eight cases in GaN, AlN and diamond (four from one experiment) r²SCAN puts the solute on the observed side of the core, as its size alone would, and in GaN it picks the dislocation that gathers more Al, but not the one that gathers more Mg. Binding energies in other hosts, and the charge levels, are unchecked. In 15 repeats, a cell with 1.8 times the atoms changed r²SCAN's binding by 0.025 eV (3%) on average, and by up to 0.08 eV (20%) for a charged dopant in GaAs. In 5, a longer line changed it by 0.016 eV (1%) on average. In 29 random cases, two searches from different seeds, one twice as wide and neither with exchanges of atoms, gave main values within 0.05 eV in 25. For a vacancy and an interstitial in SiC they differed by 0.6 and 0.7 eV (19 and 66%). In 6 cases the energy at some charge differed by over 0.1 eV, so the other charges and the levels are less sure. On 67 bindings in 14 semiconductors, r²SCAN in VASP differed by 0.024 eV (2%) on average, and at most by 0.18 eV (43%), for Cu in InP. That leaves out five in which VASP ended in another spin state, and those in which it gave no value. In 58 tests of r²SCAN, PBEsol and RPBE on small cells, these settings gave forces within 0.5% of those at 600 eV with the default cores.", "charge": {"at_the_core": 0, "in_the_perfect_crystal": -2}, "binding_energy_eV": {"r²SCAN": 2.55, "HSE06": 3.18, "dielectric-dependent r²SCAN hybrid": 2.92}, "agreement": "All find attraction. They span 0.63 eV, or 22% of their mean size.", "by_charge": {"+2": {"r²SCAN at the core": "leaves holes in a band", "r²SCAN in the perfect crystal": "not calculated"}, "+1": {"r²SCAN at the core": "leaves holes in a band", "r²SCAN in the perfect crystal": "4 N at 1.90–1.91 Å, 3.0 μB"}, "0": {"r²SCAN at the core": "6 N + 3 B at 1.95–2.37 Å, 0.0 μB", "r²SCAN in the perfect crystal": "4 N at 1.89–1.91 Å, 2.0 μB", "binding_eV": {"r²SCAN": 4.36, "HSE06": 5.14}}, "−1": {"r²SCAN at the core": "5 N + 2 B at 1.91–2.28 Å, 1.0 μB", "r²SCAN in the perfect crystal": "4 N at 1.89–1.90 Å, 1.0 μB", "binding_eV": {"r²SCAN": 2.88}}, "−2": {"r²SCAN at the core": "4 N + 3 B at 1.93–2.41 Å, 0.0 μB", "r²SCAN in the perfect crystal": "4 N at 1.89 Å, 0.0 μB", "binding_eV": {"r²SCAN": 2.76, "HSE06": 2.77}}}, "charge_levels": {"about": "Transitions between the charges that count, in eV above the perfect crystal's valence edge, so with no shallow, hydrogen-like ones. HSE06 has only the charges that r²SCAN makes stable, or nearly so, in or near its gap, at the core or in the crystal. The core's are given only within the window in which the clean core stays neutral, as judged by the clean array's bands and by opening or forming a bond to trap two carriers, with like trials of one.", "r²SCAN": {"crystal's_gap": 5.0, "in_the_perfect_crystal": {"+1/0": 0.54, "0/−1": 1.21, "−1/−2": 1.98}, "window": [1.66, 3.68], "at_the_core": {"0/−2": 2.39}, "binding_eV_with_the_Fermi_level_at_the_window's_ends": [3.91, 2.76]}, "HSE06": {"crystal's_gap": 5.79, "in_the_perfect_crystal": {"+1/0": 1.16, "0/−1": 1.58, "−1/−2": 2.24}, "window": [1.71, 4.51], "at_the_core": {"0/−2": 3.1}, "binding_eV_with_the_Fermi_level_at_the_window's_ends": [5.02, 2.77]}}, "by_place": {"about": "r²SCAN's binding at each unlike place that it relaxed, with the charge 0 there and in the perfect crystal. It leaves out 3 where the defect didn't hold that charge or the other dislocation changed, which may be lower.", "columns": ["x from the core's middle (Å)", "y", "the clean site's volume (% over the crystal's)", "nearest atoms", "binding (eV)"], "rows": [[-0.2, 0.4, 11.2, "6 N + 3 B at 1.95–2.37 Å, with 0 μB, for 2 in the crystal", 4.36], [-0.4, 0.1, 11.2, "5 N + 3 B at 1.88–2.33 Å, with 0 μB, for 2 in the crystal", 3.85]]}, "structures_in_r²SCAN": {"about": "Of the main states. Atoms are given in Å from the guest, with z along the line, and at the core y normal to {111}. The crystal's nearest neighbours are 1.56 Å apart. A Löwdin charge depends on its basis, and suits only a comparison of the two places.", "clean_core": {"period_ang": 2.55, "in_5.11_ang_of_line": {"rings_of_3_4_5_or_7_atoms": {}, "atoms_without_their_four_usual_neighbours": {"B bonded to 3 N": 2, "N bonded to 3 B": 2}}, "shortest_and_longest_bonds_ang": {"B–N": [1.35, 1.72]}, "least_and_greatest_bond_angle_deg": [99, 122]}, "at_the_core": {"ang_from_the_core's_middle": 0.4, "clean_site's_Voronoi_volume_percent_over_the_crystal's": 11.2, "clean_site's_neighbours": {"N": 3}, "electron's_potential_energy_at_the_clean_site_over_the_far_atoms'_eV": 0.19, "nearest_atoms": "6 N + 3 B at 1.95–2.37 Å", "ang_off_its_site": 0.68, "host_atoms_that_moved_over_0.3_bonds": 2, "Lowdin_charge_e": 0.84, "moment_added_to_the_cell_muB": 0.0, "atoms": ["Na 0.00 0.00 0.00", "N -0.32 1.70 -0.89", "N 1.16 -1.55 -0.25", "N -1.91 -0.62 -0.30", "B -0.42 0.06 2.11", "B 2.20 -0.43 -0.25", "N 0.71 -0.70 2.06", "N -0.33 1.52 1.73", "N 1.93 1.36 0.04", "B -1.07 2.07 0.46", "B 0.48 -2.01 -1.42", "B 1.14 2.00 -1.07", "B -1.72 -2.07 -0.13", "B -2.56 -0.04 0.86", "B 1.20 1.97 1.46"]}, "in_the_perfect_crystal": {"nearest_atoms": "4 N at 1.89 Å", "ang_off_its_site": 0.02, "host_atoms_that_moved_over_0.3_bonds": 0, "Lowdin_charge_e": 0.83, "moment_added_to_the_cell_muB": 0.0, "charge_correction_eV": 0.65, "atoms": ["Na 0.00 0.00 0.00", "N -1.77 -0.65 0.00", "N 0.02 1.89 0.00", "N 0.91 -0.64 1.53", "N 0.91 -0.64 -1.53", "B -2.24 -0.04 1.25", "B -2.24 -0.04 -1.25", "B -0.70 2.12 1.25", "B -0.70 2.12 -1.25", "B 0.06 -0.04 2.57", "B 0.06 -0.04 -2.57", "B 1.46 2.12 0.00", "B -1.51 -2.09 0.00", "B 0.79 -2.09 1.32", "B 2.23 -0.04 1.32", "B 2.23 -0.04 -1.32", "B 0.79 -2.09 -1.32"]}}, "run_times": ["r²SCAN relaxation of the host alone in the dipole's cell, with a search for lower electronic states, in our DFT code (576 atoms): 15 s on one H100.", "a search of a defect's sites and shapes, with the learned potential PET-MAD, 2 runs (576 atoms): 416 to 637 s each on 16 vCPUs (AMD EPYC 9755).", "r²SCAN relaxation of the defect in the dipole's cell, with a search for lower electronic states, in our DFT code, 20 runs (576 atoms): 15 to 111 s each on one H100.", "relaxations with a learned potential, and not DFT, 10 runs (576 atoms): 5 to 13 s each on one shared H100.", "r²SCAN relaxation of the host after the guest has left, in the dipole's cell, with a search for lower electronic states, in our DFT code, 5 runs (576 atoms): 15 to 23 s each on one H100.", "HSE06 single point of the defect in the dipole's cell, with a search for lower electronic states, in our DFT code, 2 runs (576 atoms): 25 s each on one H100.", "HSE06 single point of the host alone in the dipole's cell, with a search for lower electronic states, in our DFT code (576 atoms): 22 s on one H100.", "r²SCAN relaxation of carriers that the clean core traps, in the dipole's cell, with a search for lower electronic states, in our DFT code, 8 runs (576 atoms): 23 to 86 s each on one H100.", "HSE06 single point of carriers that the clean core traps, in the dipole's cell, with a search for lower electronic states, in our DFT code (576 atoms): 24 s on one H100.", "dielectric-dependent r²SCAN hybrid single point of the defect in the dipole's cell, with a search for lower electronic states, in our DFT code (576 atoms): 30 s on one H100.", "dielectric-dependent r²SCAN hybrid single point of the host alone in the dipole's cell, with a search for lower electronic states, in our DFT code (576 atoms): 36 s on one H100.", "r²SCAN relaxation of the host alone in the perfect supercell, with a search for lower electronic states, in our DFT code (576 atoms): 13 s on one H100.", "r²SCAN relaxation of the defect in the perfect supercell, with a search for lower electronic states, in our DFT code, 4 runs (576 atoms): 15 to 96 s each on one H100.", "HSE06 single point of the defect in the perfect supercell, with a search for lower electronic states, in our DFT code, 4 runs (576 atoms): 24 to 55 s each on one H100.", "HSE06 single point of the host alone in the perfect supercell, with a search for lower electronic states, in our DFT code (576 atoms): 31 s on one H100.", "dielectric-dependent r²SCAN hybrid single point of the defect in the perfect supercell, with a search for lower electronic states, in our DFT code (576 atoms): 30 s on one H100.", "dielectric-dependent r²SCAN hybrid single point of the host alone in the perfect supercell, with a search for lower electronic states, in our DFT code (576 atoms): 41 s on one H100."]}